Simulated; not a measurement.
{"formula": "MgSiO3", "space_group": "P2_1/c", "property": "lattice thermal conductivity", "of": {"temperature_K": 300}, "method": {"name": "the phonons' Boltzmann equation with three-phonon, four-phonon and isotope scattering, and wave-like tunnelling between branches, on forces from r²SCAN", "program": "The DFT code, phono3py 4.13 and FourPhonon 1.3, with our own scripts for the force constants", "known_error": "In our test of r²SCAN near 300 K on 44 crystals that are bonded in three dimensions, it lay typically 13% above single crystals' measured values and 50% above polycrystals', and one in ten was off by a factor of 2."}, "notes": ["The conductivity is a mean over directions, for the perfect lattice as it is at 0 K, whether or not that survives to this temperature.", "The force constants were fitted to the forces in 70 randomly displaced supercells, with Born charges found by perturbation theory with r²SCAN.", "The strongest bonds set the cubic forces' share, which says little of a loosely held atom.", "The carriers' medians are weighted by the heat that each mode carries, and that of the free path needn't be the product of the other two. These medians follow whichever modes still carry the heat, so more scattering can raise them.", "Branches are counted from the lowest at each wavevector.", "The phonons' mesh has 105 wavevectors, and a listed mode's share of the heat is that of all its equivalent wavevectors together. The modes nearest Γ also stand for the longer waves that the mesh misses, so their shares, and those of the lowest frequencies, depend on the mesh.", "Tunnelling between branches is in the conductivity, and is left out of the shares of the heat and of the medians. Tunnelling isn't calculated again for any figure in grains, with one isotope or without four-phonon scattering.", "The grains' walls are taken to scatter every phonon.", "Wavevectors q are in the reciprocal axes of the conventional cell.", "The remaining notes are on the crystal's structure and ground state.", "The gap in r²SCAN is typically 20 to 30% too narrow, by our tests."], "structure": {"cell": {"a": 9.375, "b": 8.81, "c": 5.166, "beta": 103.28}, "sites": [["Mg", "4e", 0.2441, 0.0127, 0.4573], ["Mg", "4e", 0.2489, 0.6536, 0.4652], ["Si", "4e", 0.0536, 0.1629, 0.825], ["Si", "4e", 0.4567, 0.159, 0.2527], ["O", "4e", 0.1057, 0.193, 0.1543], ["O", "4e", 0.1239, 0.6604, 0.7474], ["O", "4e", 0.1344, 0.0176, 0.7447], ["O", "4e", 0.3665, 0.6604, 0.1797], ["O", "4e", 0.3769, 0.5009, 0.6979], ["O", "4e", 0.3938, 0.2185, 0.5115]], "relaxed_in": "r²SCAN", "starting_structure": "a measured one from the Crystallography Open Database"}, "values": {"conductivity_W_per_m_K": 8.8, "conductivity_by_axis_W_per_m_K": {"a": 8.3, "b": 7.8, "c": 11}, "principal_conductivities_W_per_m_K": [6.8, 7.8, 12], "isotopically_pure_conductivity_W_per_m_K": 8.9, "conductivity_in_100_nm_grains_W_per_m_K": 6.0, "lattice_thermal_diffusivity_mm2_per_s": 3.4, "isochoric_heat_capacity_MJ_per_m3_K": 2.57, "heat_carriers": {"median_free_path_nm": 38, "median_speed_km_per_s": 4.6, "median_lifetime_ps": 7.9, "percent_of_heat_capacity_that_carries_half_the_heat": 0.8}, "frequency_below_which_heat_is_carried_cm-1": {"50%": 92, "90%": 278}, "percent_of_heat_by_frequency_cm-1": {"0 to 50": 14, "50 to 100": 42, "100 to 150": 20, "150 to 200": 8, "200 to 250": 4, "250 to 300": 4, "300 to 350": 2, "350 to 400": 2, "over 400": 4}, "percent_of_heat_by_branch": {"1": 24, "2": 32, "3": 11, "4": 5, "5": 4, "6": 2, "7 to 120": 23}, "modes_that_carry_the_most_heat": [{"branch": 2, "at": "q = (0, 1/5, 0)", "equivalent_wavevectors": 2, "frequency_cm-1": 41, "speed_km_per_s": 5.4, "lifetime_ps": 100, "percent_of_heat": 9.0}, {"branch": 1, "at": "q = (0, 1/5, 1/7)", "equivalent_wavevectors": 4, "frequency_cm-1": 54, "speed_km_per_s": 4.3, "lifetime_ps": 25, "percent_of_heat": 3.2}, {"branch": 2, "at": "q = (1/3, 0, −1/7)", "equivalent_wavevectors": 2, "frequency_cm-1": 73, "speed_km_per_s": 5.1, "lifetime_ps": 25, "percent_of_heat": 3.1}, {"branch": 1, "at": "q = (1/3, 0, −1/7)", "equivalent_wavevectors": 2, "frequency_cm-1": 70, "speed_km_per_s": 5.1, "lifetime_ps": 24, "percent_of_heat": 3.0}, {"branch": 1, "at": "q = (1/3, 1/5, −1/7)", "equivalent_wavevectors": 4, "frequency_cm-1": 74, "speed_km_per_s": 4.7, "lifetime_ps": 15, "percent_of_heat": 2.7}, {"branch": 3, "at": "q = (0, 0, 1/7)", "equivalent_wavevectors": 2, "frequency_cm-1": 76, "speed_km_per_s": 8.1, "lifetime_ps": 9.1, "percent_of_heat": 2.5}, {"branch": 1, "at": "q = (1/3, 1/5, 0)", "equivalent_wavevectors": 4, "frequency_cm-1": 66, "speed_km_per_s": 4.6, "lifetime_ps": 12, "percent_of_heat": 2.2}, {"branch": 2, "at": "q = (0, 0, 1/7)", "equivalent_wavevectors": 2, "frequency_cm-1": 48, "speed_km_per_s": 5.2, "lifetime_ps": 20, "percent_of_heat": 2.2}], "heat_capacity_weighted_anharmonic_linewidth_percent_of_frequency": 1.1, "cubic_forces_at_classical_thermal_displacements_percent_of_harmonic": 13, "four_phonon_percent_of_heat_carrying_phonons_scattering": 7, "tunnelling_percent_of_conductivity": 8}, "measured": ["Measured on MgSiO3 (enstatite, Pbca): thermal conductivity 4.5 W/(m K) (298 K, average of literature measurements, mostly 20-35 C).", "Measured on MgSiO3 (enstatite, Pbca): thermal conductivity 4.34 W/(m K) (293 K).", "Measured on MgSiO3 (enstatite, Pbca): thermal conductivity 4.47 W/(m K) (293 K)."], "ground_state": {"method": "r²SCAN", "program": "dft", "energy_above_hull_meV_per_atom": 0, "magnetic_order": "none"}, "notes_on_the_results": {"notes": ["The direction of the lowest principal value lies 20° from the normal to b and c.", "The conductivity would be 7% higher without four-phonon scattering, and 1% lower in the relaxation-time approximation.", "Our own correction for the longest sound waves, which phono3py's mesh samples poorly, gives 16% of the conductivity.", "A separate calculation of its harmonic spectrum, by frozen waves, found no imaginary mode at its own wavevectors."]}, "run_times": {"this_property": ["Drawing of randomly displaced supercells: 6 s on 4 vCPUs (AMD EPYC).", "r²SCAN single point, 74 runs: from 7 s (200 atoms, 1 k-point) to 49 s (200 atoms, 6 k-points) on 16 vCPUs, summing to 24 min.", "r²SCAN DFPT permittivity and Born charges with their ground state (40 atoms, 24 k-points, further k-points of its own for the field's response): 18 s on 16 vCPUs (AMD EPYC).", "phono3py and FourPhonon, phonon Boltzmann transport with three-phonon scattering and randomly sampled four-phonon processes, after a fit of force constants to given forces (40 atoms, 105 three-phonon q-points): 16 min on 16 vCPUs (AMD EPYC).", "Together these used 11 vCPU-hours."]}}